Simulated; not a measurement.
{"formula": "Ba3SrNb2O9", "space_group": "P6_3/m", "property": "band gap under pressure", "method": {"name": "r²SCAN, from cells of slightly less and more volume with the shape and atoms relaxed, at 0 K", "program": "dft", "known_error": "In our tests of r²SCAN on nine mostly stiff crystals without moments, the gap's dE/d ln V was on average 1.0 eV from the measured one and its dE/dP 7 meV per GPa, though a soft crystal's error per GPa can be many times that."}, "notes": ["The remaining notes are on the crystal's structure and ground state.", "In a wide-gap oxide of Ti, V, Nb, Ta, Mo or W, the gap in r²SCAN is typically 0 to 15% below the measured edge of absorption, by our tests."], "caution": "Some of these results are doubtful; see the notes after them.", "structure": {"cell": {"a": 6.077, "c": 15.499}, "sites": [["Ba", "2a", 0, 0, 0.25], ["Ba", "4f", "1/3", "2/3", 0.122], ["Sr", "2b", 0, 0, 0], ["Nb", "4f", "1/3", "2/3", 0.654], ["O", "6h", 0.4754, 0.0425, 0.25], ["O", "12i", 0.1156, 0.354, 0.5993]], "relaxed_in": "r²SCAN", "starting_structure": "a measured one from the Crystallography Open Database"}, "values": {"gap_slope_with_pressure_meV_per_GPa": -5.4, "gap_slope_with_log_volume_eV": 0.47, "least_direct_gap_slope_with_log_volume_eV": 0.19, "hydrostatic_bulk_modulus_GPa": 87.2}, "ground_state": {"method": "r²SCAN", "program": "dft", "energy_above_hull_meV_per_atom": 0, "band_gap_eV": 4.12, "magnetic_order": "none"}, "notes_on_the_results": {"notes": ["With 2% less and more volume (steps of 0.02 in ln V), and the shape and atoms relaxed, the pressure changes by +1.84 and −1.65 GPa, which is a bulk modulus of 87.2 GPa. Each 1% of volume changes a by 0.21% and c by 0.58%.", "The r²SCAN gap changes by −12 meV when squeezed and by +7 meV when stretched, so dE/d ln V is 0.47 eV and dE/dP is −5.4 meV per GPa. The two sides differ, so that slope is rough.", "The least direct gap changes by −5 meV when squeezed and by +3 meV when stretched, so its dE/d ln V is 0.19 eV and its dE/dP is −2.2 meV per GPa.", "A slope of under 1 eV in the volume is within the method's error, so even its sign is unsure."]}, "run_times": {"this_property": ["r²SCAN relaxation in a fixed cell, 5 runs (30 atoms, 108 k-points): from 21 s (4 steps) to 31 s (5 steps) on 16 vCPUs (AMD EPYC), summing to 2.1 min.", "r²SCAN single point with band energies, 3 runs (30 atoms, 32 k-points, bands at 26 k-points): 14 to 15 s each on 16 vCPUs (AMD EPYC), summing to 43 s.", "Together these used 45 vCPU-minutes."]}}